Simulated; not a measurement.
{"formula": "K2BiUO6", "space_group": "P4/m", "property": "electric field gradients and quadrupole couplings", "method": {"name": "r²SCAN", "program": "dft", "known_error": "In our tests on 74 crystals, 83 quadrupole couplings of various elements lay typically 10% from the measured ones, and within 25% four times in five, though small ones can be far off."}, "notes": ["The gradients are for atoms at rest. Vzz is the tensor's principal value of largest size. A coupling is the size of eQVzz/h, for the isotope's tabulated quadrupole moment Q (Stone, IAEA, INDC(NDS)-0833, 2021, and for Bi arXiv:2503.19488). A site's number counts its element's sites in the structure's order. The gradients are calculated with harder PAW data than usual, which can change the gradients at elements other than Bi by about a tenth.", "Spin–orbit coupling is left out, which can move the gradients at and beside Bi and U. In our tests it moved some heavy elements' by next to nothing, and Bi's in Bi₂Se₃ by over half.", "The remaining notes are on the crystal's structure and ground state.", "Where empty 5f levels set the gap, that in r²SCAN can be far narrower than a hybrid functional's, and we haven't tested it against measurement."], "values": {"sites": {"K": {"Vzz_1e21_V_per_m2": 1.08, "asymmetry": 0.01, "isotope": "39K", "quadrupole_coupling_size_MHz": 1.57, "highest_NQR_line_MHz": 0.787}, "Bi1": {"Vzz_1e21_V_per_m2": -20.5, "asymmetry": 0.0, "Vzz_axis": "along c (towards a neighbouring O)", "isotope": "209Bi", "quadrupole_coupling_size_MHz": 209, "highest_NQR_line_MHz": 34.9}, "Bi2": {"Vzz_1e21_V_per_m2": 12.2, "asymmetry": 0.0, "Vzz_axis": "along c (towards a neighbouring O)", "isotope": "209Bi", "quadrupole_coupling_size_MHz": 125, "highest_NQR_line_MHz": 20.8}, "U1": {"Vzz_1e21_V_per_m2": 17.0, "asymmetry": 0.0}, "U2": {"Vzz_1e21_V_per_m2": 5.45, "asymmetry": 0.0}, "O1": {"Vzz_1e21_V_per_m2": 12.4, "asymmetry": 0.0, "isotope": "17O", "quadrupole_coupling_size_MHz": 7.7, "highest_NQR_line_MHz": 2.31}, "O2": {"Vzz_1e21_V_per_m2": 4.31, "asymmetry": 0.0, "isotope": "17O", "quadrupole_coupling_size_MHz": 2.67, "highest_NQR_line_MHz": 0.801}, "O3": {"Vzz_1e21_V_per_m2": 9.41, "asymmetry": 0.17, "isotope": "17O", "quadrupole_coupling_size_MHz": 5.82, "highest_NQR_line_MHz": 1.74}, "O4": {"Vzz_1e21_V_per_m2": 4.2, "asymmetry": 0.47, "isotope": "17O", "quadrupole_coupling_size_MHz": 2.6, "highest_NQR_line_MHz": 0.749}}}, "structure": {"cell": {"a": 6.038, "c": 8.623}, "sites": [["K", "4i", 0, 0.5, 0.2442], ["Bi", "1a", 0, 0, 0], ["Bi", "1d", 0.5, 0.5, 0.5], ["U", "1b", 0, 0, 0.5], ["U", "1c", 0.5, 0.5, 0], ["O", "2g", 0, 0, 0.2409], ["O", "2h", 0.5, 0.5, 0.2291], ["O", "4j", 0.2474, 0.2536, 0], ["O", "4k", 0.1916, 0.7271, 0.5]], "relaxed_in": "r²SCAN", "starting_structure": "a calculated one from the Alexandria database"}, "ground_state": {"method": "r²SCAN", "program": "dft", "energy_above_hull_meV_per_atom": 4, "magnetic_order": "none"}, "notes_on_the_results": {"notes": ["By Löwdin's projections, Bi1's p orbital along the axis of Vzz holds 0.57 electrons, and the two across it 0.57 each on average; Bi2's p orbital along the axis of Vzz holds 0.52 electrons, and the two across it 0.54 each on average. These counts move charge from anions to cations, so they compare only between sites with like neighbours, and to about 0.03 electron. In our tests an imbalance of under 0.2 electron followed the gradient poorly."]}, "run_times": {"this_property": ["r²SCAN single point with electric field gradients (20 atoms, 108 k-points, 800 eV cutoff): 96 s on 4 vCPUs (Intel Xeon).", "r²SCAN single point (20 atoms, 108 k-points): 43 s on 4 vCPUs (Intel Xeon).", "Together these used 9.3 vCPU-minutes."]}}